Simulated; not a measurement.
{"fragment": "AlH(acac)", "formula": "AlC5H8O2", "abbreviations": {"acac": "acetylacetonate, C5H7O2"}, "face": "Mo(110)", "about": "Part of a network of reactions for the thermal atomic layer deposition of Mo on itself. The slab was cut from the crystal at rev-vdW-DF2's lattice (a = 3.149 Å), and is 6.7 Å thick, with its lowest 50% of atoms held. In rev-vdW-DF2's tests of this slab with Cl, CO and an adatom, a finer k-mesh than the energies' moved an energy of adsorption by up to 0.03 eV (1.5%), a wider cell (where the site was the same) by 0.02 eV (0.8%), and more held layers by 0.02 eV (0.9%), where the percentages are of those energies' mean size. ", "method": "Plane-wave PAW DFT. rev-vdW-DF2 made the structures and vibrations, from starts that learned potentials proposed, and r²SCAN+rVV10, optB88-vdW and RPBE are single points on those structures. optB88-vdW is close kin to rev-vdW-DF2, so their agreement shows little, and RPBE has no dispersion, so it binds large fragments too weakly. A star marks what is adsorbed. Each fragment is alone in its cell on a clean face, where a film that grows is crowded and rough. Energies are electronic, with no zero-point energy unless they say so. The slab is Mo64, with its lowest 32 atoms held, in a cell of 1.12 nm² by 25 Å, with a dipole correction. Its k-mesh is 2×2 shifted for structures and 3×3 for energies, which are extrapolated from a Gaussian smearing of 0.2 eV. Each energy had a search for lower electronic states. rev-vdW-DF2's also tested for a magnet, and the other methods have spin only where it found one. Free molecules and solids were relaxed in rev-vdW-DF2 too, in cells and meshes of their own, and each method has one cutoff for them and the slab. Atoms count as bonded within 1.22 times the sum of their covalent radii plus 0.1 Å, and hollows of different stacking aren't told apart. Wavenumbers are with the slab held still, so by the reduced mass the stretch of a bond to one of its atoms is too low, by up to about half where that atom is much the lighter.", "search": "The learned potential PET-MAD relaxed 112 starts, which were made by docking it at random sites. It then tried 96 changes to the lowest. Another learned potential relaxed 144 more starts. DFT relaxed 5 of the proposed structures.", "known_errors": ["Against 9 binding energies of H, O and small molecules on Ru, Rh and Ir, derived from measurements, the mean absolute error was 0.33 eV (29% of the mean size) in rev-vdW-DF2, 0.49 (43%) in r²SCAN+rVV10, 0.33 (29%) in optB88-vdW and 0.29 (25%) in RPBE. In rev-vdW-DF2, all of them were too strong. RPBE's error is mostly that of NH₃ and two alkanes, which it binds too weakly or not at all. In rev-vdW-DF2, 7 differences between them of over 0.2 eV (0.61 on average) were 25% off, and 100% had the right sign. So rev-vdW-DF2 missed our pass mark (0.2 eV and 25%, with differences under 50% off and 85% right in sign). Trends between faces are barely tested. No measured case had a halogen, a precursor or a large ligand, or was on Mo or a compound.", "In all 26 whole reactions that were checked against tabulated enthalpies (of metal halides, carbonyls and RuO₄), all four methods put the way from the gaseous precursor to the film too far uphill, by a mean 1.6 to 1.9 eV a molecule (47% to 57% of the mean size). Their spread doesn't show this error, and how it's shared among the steps is unknown.", "A random 75 early fragments were searched again, about three times as hard and from another seed. In rev-vdW-DF2 that found a state over 0.1 eV lower (3% of a mean formation energy) in 6 of them, by at most 0.8 eV. The larger ones among them had had about 50 to 65 starts on PET-MAD, where later ones have 112."], "first_starts_that_became_something_else_on_PET-MAD": {"Al(acac)* + H*": 45, "AlH(CH3C(O)CC(CH3)O)* + H*": 7, "AlH2(CH3C(O)CC(CH3)O)*": 1}, "formation_energy_eV": {"reaction": "Al(solid) + 5 CH4(g) + 2 H2O(g) → AlH(acac)* + 8 H2(g)", "rev-vdW-DF2": 1.08, "r²SCAN+rVV10": 1.37, "optB88-vdW": 0.92, "RPBE": 4.07, "range": "3.15 eV, 169% of their mean size (0.45 eV without RPBE)", "signs": "agree"}, "in_rev-vdW-DF2": {"bonded": "Al to 3 Mo; C to 1 Mo (×2); H to 1 Mo (×2); C to 3 Mo; O to 1 Mo (×2); C to 2 Mo", "bonds_to_the_slab_Å": {"Al1–Mo(s)": [2.81, 2.83, 2.86], "C2–Mo(s)": [2.56], "H5–Mo(s)": [2.03], "C6–Mo(s)": [2.45, 2.65, 2.69], "O7–Mo(s)": [2.15], "C8–Mo(s)": [2.26], "C10–Mo(s)": [2.47, 2.69], "H12–Mo(s)": [2.17], "O15–Mo(s)": [2.14]}, "own_bonds_Å": {"C2–H5": 1.16, "C2–C6": 1.51, "Al1–O7": 1.86, "C6–O7": 1.41, "C6–C8": 1.46, "C8–C10": 1.43, "C10–C11": 1.5, "Al1–O15": 1.88, "C10–O15": 1.4, "Al1–H16": 1.59}, "bader_charge_e": -0.89, "bader_charges_e": {"Al1": 1.83, "C2": -0.04, "C6": 0.27, "O7": -1.27, "C8": -0.17, "C10": 0.33, "C11": -0.01, "O15": -1.28}, "work_function_eV": {"clean": 4.84, "with_it": 4.16}, "d_band_centre_of_the_bonded_atoms_when_clean_eV": -0.21, "largest_move_of_a_slab_atom_Å": 0.12, "wavenumbers_cm-1": "93 113 119 183 208 228 238 254 265 284 289 309 350 364 370 442 466 508 519 556 564 645 682 819 831 922 963 998 1036 1051 1150 1175 1235 1294 1325 1366 1377 1411 1480 1524 1858 2229 2535 2934 2963 3037 3042 3075", "poses_and_their_eV_above_it_on_the_structures_mesh": [["Al to 3 Mo; C to 1 Mo (×2); H to 1 Mo (×2); C to 3 Mo; O to 1 Mo (×2); C to 2 Mo", 0.0], ["Al to 3 Mo; H to 1 Mo (×2); C to 2 Mo (×2); O to 1 Mo (×2); C to 1 Mo", 0.26], ["Al to 3 Mo; C to 1 Mo (×2); C to 2 Mo; H to 1 Mo (×2); O to 1 Mo", 0.43], ["Al to 3 Mo; C to 2 Mo (×2); O to 1 Mo (×2); C to 1 Mo; H to 1 Mo", 0.48]], "structure_Å": "Al1 0.00 0.00 2.32; C2 2.31 -3.49 2.63; H3 2.01 -4.40 3.16; H4 2.89 -2.82 3.29; H5 3.13 -3.86 1.89; C6 1.13 -2.73 2.07; O7 1.29 -1.34 2.20; C8 -0.18 -3.30 2.34; H9 -0.21 -4.26 2.86; C10 -1.41 -2.60 2.18; C11 -2.67 -3.19 2.75; H12 -3.59 -3.06 2.11; H13 -2.55 -4.25 3.00; H14 -2.95 -2.62 3.66; O15 -1.43 -1.20 2.18; H16 0.00 0.69 3.75; Mo(s) 1.42 -0.94 0.08; Mo(s) 0.46 1.60 0.03; Mo(s) -1.44 -0.96 0.05; Mo(s) 2.28 -3.55 0.07; Mo(s) -0.45 -3.57 0.12; Mo(s) -3.17 -3.56 0.03"}, "doubts": ["Some of these results are doubtful; see the notes after them."], "notes_on_the_results": {"doubts": ["In DFT 1 of its 5 starts didn't stay whole, and the lowest of those became Al(acac)* + H*, so this minimum may be a high and short-lived one, whose energy is no guide to how strongly the face binds it."]}, "run_times": ["a search for a fragment's poses with the learned potential PET-MAD (80 atoms): 714 s on 16 vCPUs (Intel Xeon).", "relaxations with a learned potential, and not DFT (80 atoms): 22 s on one shared H100.", "rev-vdW-DF2 relaxation of a slab, 6 runs (64 to 80 atoms): 29 to 525 s each on 16 vCPUs (AMD EPYC, Intel Xeon).", "rev-vdW-DF2 single point on a slab, with a search for lower electronic states, 3 runs (64 to 80 atoms): 20 to 317 s each on 16 vCPUs (AMD EPYC).", "r²SCAN+rVV10 single point on a slab, with a search for lower electronic states, 2 runs (64 to 80 atoms): 166 to 290 s each on 16 vCPUs (AMD EPYC, Intel Xeon).", "optB88-vdW single point on a slab, with a search for lower electronic states, 2 runs (64 to 80 atoms): 41 to 171 s each on 16 vCPUs (AMD EPYC, Intel Xeon).", "RPBE single point on a slab, with a search for lower electronic states, 2 runs (64 to 80 atoms): 45 to 115 s each on 16 vCPUs (AMD EPYC, Intel Xeon).", "rev-vdW-DF2 force constants of an adsorbate by finite differences in the DFT code, 3 runs (80 atoms): 432 to 642 s each on 16 vCPUs (AMD EPYC)."]}